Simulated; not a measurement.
{"formula": "Na4Au2BiP", "space_group": "Amm2", "property": "band gap", "method": {"name": "HSE06, without phonons or spin–orbit coupling, but for the values that name the coupling", "program": "dft", "known_error": "In our tests on 56 compounds of Tl, Pb or Bi, HSE06 without spin–orbit coupling missed the measured gap by 0.5 eV on average, and was usually too wide."}, "notes": ["The change that spin–orbit coupling makes to the gap is from HSE06 made self-consistent with it.", "In our tests on 16 gaps under 4 eV, HSE06 with the coupling was 0.2 eV narrower than measured on average, and it can be 1 eV narrower in an ionic crystal.", "Coordinates of k are in the reciprocal axes of the conventional cell.", "The remaining notes are on the crystal's structure and ground state.", "The ground state's two gaps alone don't show whether spin–orbit coupling has inverted the bands."], "caution": "Some of these results are doubtful; see the notes after them.", "structure": {"cell": {"a": 5.776, "b": 9.06, "c": 7.382}, "sites": [["Na", "4d", 0, 0.1745, 0], ["Na", "4e", 0.5, 0.1866, 0.3028], ["Au", "4c", 0.2499, 0, 0.6931], ["Bi", "2a", 0, 0, 0.371], ["P", "2b", 0.5, 0, 0.9512]], "relaxed_in": "r²SCAN", "starting_structure": "a calculated one from the Open Quantum Materials Database"}, "values": {"band_gap_eV": 0.73, "gap_type": "direct", "valence_top_at": "zone-boundary point k = (0, 1, 0)", "conduction_bottom_at": "zone-boundary point k = (0, 1, 0)", "least_direct_gap_eV": 0.73, "band_gap_with_spin_orbit_eV": 0.48, "least_direct_gap_with_spin_orbit_eV": 0.48}, "ground_state": {"method": "r²SCAN", "program": "dft", "energy_above_hull_meV_per_atom": 18, "band_gap_eV": 0.56, "band_gap_with_spin_orbit_eV": 0.31, "magnetic_order": "none"}, "notes_on_the_results": {"notes": ["In so narrow a gap the coupling may have inverted the bands, which this calculation doesn't check."]}, "run_times": {"this_property": ["HSE06 single point with band energies, 2 runs (8 atoms): 17 s (64 k-points, bands at 2 k-points) and 21 s (105 k-points, bands at 6 k-points) on 16 vCPUs (Intel Xeon).", "HSE06+SOC single point with band energies (8 atoms, 64 k-points, bands at 1 k-point): 91 s on 16 vCPUs (Intel Xeon).", "Together these used 34 vCPU-minutes."]}}